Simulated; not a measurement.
{"material": "amorphous Si₄₁Na₃₂Al₂₇ oxide", "family": "silicate glasses and oxynitrides", "design": {"base": "Si", "second": "Al", "second_percent": 27, "third": "Na", "third_percent": 32, "fourth": null, "fourth_percent": 0, "nitrogen": 0}, "nominal_atomic_percent": {"Al": 11.32, "Na": 13.42, "O": 58.07, "Si": 17.19}, "method": "One cell of this glass, which learned potentials quenched from the melt and DFT then relaxed. One cell's values scatter about the glass's. Springs kept the hot anions from pairing. So fast a quench leaves more disorder than a real glass has, and the composition may really crystallise or unmix. VASP then calculated the cells in r²SCAN+rVV10 at one k-point, without spin. A cell counts as relaxed if no force is over 0.15 eV/Å. A learned potential proposes how the ions follow a strain or a field, and directions in which it slides are pinned. That can leave one cell's modulus a fifth too high. The moduli are Voigt's averages, an upper bound. Neighbours are counted within 1.32 times the cation's usual distance to its three nearest anions, and their means are over the cations. The mean bond length averages each kind of bond's median. The formation energy is from the elements' crystals and molecules, whose runs had their own cutoff and k-meshes, with no correction. The electrons' responses are plain r²SCAN's. The spectrum is of independent electrons on a finer mesh, with the empty bands raised by HSE06's shift. Tauc's line is fitted where α is 30,000 to 200,000 per cm, and no gap is given where it ends well below the cells' lowest transitions. The index is at 633 nm, from ε∞ in a finite field, with that spectrum's dispersion.", "check_against_measurements": {"summary": "Against measurements on dense films and bulk glasses of oxides and oxynitrides, this method's mean error, and its root-mean-square error in a change, were: density 1% low and 5% (45 cases); Young's modulus 18% low and 21% (29 cases); index 1% high and 3% (34 cases); dielectric constant κ 3% low and 37% (76 cases); Tauc gap 13% low and 23% (31 cases, and 1 with no value). Over amorphous materials of all sorts, they were 1% high and 2% for 50 bond lengths, and 1% high and 13% for 53 coordination numbers. No formation energy or thermal conductivity was compared.", "properties": {"density": {"bar": "met", "least_change_taken_as_resolved": "12%"}, "Young's modulus": {"bar": "missed, with an error in a change of 21% (23% among films), against a bar of 11% and 64% for predicting no change", "least_change_taken_as_resolved": "26%"}, "refractive index": {"bar": "missed, with an error in a change of 4.1% among films, against a bar of 3.5% and 19% for predicting no change", "least_change_taken_as_resolved": "7%"}, "dielectric constant κ": {"bar": "missed, with an error in a change of 37% (45% among films), against a bar of 15% and 90% for predicting no change", "least_change_taken_as_resolved": "45%"}, "Tauc gap": {"bar": "missed, with an error in a change of 23%, against a bar of 9% and 39% for predicting no change", "least_change_taken_as_resolved": "26%"}, "mean bond length": {"bar": "missed, with an error in a change of 2.7% among films, against a bar of 2% and 22% for predicting no change", "least_change_taken_as_resolved": "4%"}, "mean coordination number": {"bar": "missed, with an error in a change of 13% (15% among films), against a bar of 10% and 69% for predicting no change", "least_change_taken_as_resolved": "17%"}}}, "atoms_in_the_cell": {"Al": 11, "Na": 13, "O": 57, "Si": 17}, "density_g_per_cm3": 2.354, "youngs_modulus_gpa": 51.511, "mean_coordination": 4.439, "mean_bond_length_angstrom": 1.989, "formation_energy_ev_per_atom": -2.879, "static_dielectric_constant": 6.183, "refractive_index": 1.492, "tauc_gap_ev": 5.595, "bulk_modulus_gpa": 27.104, "shear_modulus_gpa": 21.766, "electronic_dielectric_constant": 2.197, "hse06_gap_between_levels_at_gamma_ev": 5.234, "failures": [], "structure_from_the_learned_potential": {"cubic_cell_side_angstrom": 11.243, "positions_angstrom": {"Al": [[8.764, 1.696, 5.091], [6.753, 10.076, 0.392], [0.873, 3.728, 0.281], [3.408, 2.038, 5.174], [3.745, 8.499, 4.613], [3.169, 10.399, 9.155], [3.338, 3.25, 2.298], [5.629, 8.076, 2.015], [1.892, 3.967, 6.026], [10.872, 6.104, 2.301], [8.507, 0.108, 2.147]], "Na": [[9.113, 9.394, 9.588], [2.92, 2.044, 10.164], [0.416, 9.187, 2.987], [6.408, 3.35, 4.102], [7.753, 6.605, 4.409], [5.79, 10.599, 3.972], [3.103, 8.419, 0.794], [5.805, 7.495, 10.031], [6.994, 2.03, 10.938], [9.775, 6.247, 10.613], [2.261, 0.415, 2.024], [4.275, 4.922, 8.458], [4.792, 5.611, 5.809]], "O": [[9.275, 1.088, 3.463], [7.068, 7.677, 6.756], [4.547, 0.136, 9.545], [5.013, 8.875, 5.764], [10.63, 11.13, 10.76], [4.462, 8.848, 3.07], [4.698, 0.987, 5.675], [3.204, 6.842, 4.666], [7.324, 8.028, 2.597], [10.993, 3.039, 3.63], [6.482, 0.502, 7.683], [5.051, 6.486, 1.468], [6.377, 2.879, 6.603], [10.689, 4.17, 6.077], [8.861, 1.23, 0.809], [6.242, 3.256, 9.255], [5.436, 8.965, 0.501], [3.609, 3.648, 5.775], [8.207, 9.039, 0.352], [9.063, 5.986, 6.943], [2.879, 8.707, 9.642], [8.636, 3.521, 7.83], [8.639, 3.413, 4.717], [1.744, 4.166, 10.033], [11.233, 5.032, 0.999], [10.758, 4.818, 8.646], [2.219, 2.882, 1.053], [1.39, 4.882, 4.642], [1.15, 6.829, 2.899], [7.234, 0.908, 5.206], [8.026, 7.0, 9.21], [6.685, 5.237, 7.568], [6.831, 11.068, 1.859], [1.942, 4.781, 7.544], [10.184, 1.429, 6.036], [0.316, 9.005, 9.801], [5.83, 5.469, 3.809], [4.691, 7.035, 7.766], [9.952, 5.487, 3.706], [9.336, 9.839, 2.536], [7.023, 10.924, 10.109], [10.921, 2.595, 10.867], [3.275, 1.961, 3.453], [1.637, 2.06, 5.952], [1.316, 9.818, 0.979], [0.65, 10.801, 6.556], [5.773, 9.337, 8.369], [5.037, 3.722, 1.939], [0.031, 1.126, 1.719], [9.817, 7.371, 1.689], [1.892, 11.216, 10.043], [3.229, 5.047, 2.81], [3.048, 10.442, 7.436], [0.545, 0.554, 4.141], [2.302, 9.425, 5.045], [1.225, 6.616, 9.356], [1.362, 8.427, 7.409]], "Si": [[10.103, 4.118, 4.505], [1.901, 9.741, 6.573], [2.193, 5.969, 3.793], [4.95, 5.262, 2.507], [0.789, 10.271, 10.794], [9.777, 4.587, 7.376], [6.983, 3.662, 7.936], [10.386, 1.282, 0.308], [1.119, 5.07, 8.873], [6.121, 1.292, 6.34], [10.861, 1.498, 3.207], [1.492, 8.158, 9.005], [7.713, 6.534, 7.734], [5.942, 10.862, 8.917], [0.433, 0.923, 5.761], [8.684, 8.517, 1.811], [5.519, 8.233, 7.15]]}}, "structure_relaxed_by_dft": {"cubic_cell_side_angstrom": 11.188, "positions_angstrom": {"Al": [[8.707, 1.731, 5.096], [6.74, 10.038, 0.369], [0.879, 3.68, 0.272], [3.334, 2.068, 5.189], [3.728, 8.454, 4.56], [3.176, 10.311, 9.151], [3.33, 3.187, 2.266], [5.587, 8.031, 1.955], [1.769, 3.981, 6.014], [10.877, 6.102, 2.268], [8.44, 0.104, 2.184]], "Na": [[9.065, 9.398, 9.508], [2.968, 2.015, 10.116], [0.393, 9.152, 3.048], [6.479, 3.226, 3.846], [7.786, 6.494, 4.321], [5.726, 10.553, 3.959], [2.987, 8.247, 0.89], [5.648, 7.465, 9.879], [6.921, 2.017, 10.954], [9.817, 6.392, 10.542], [2.262, 0.367, 2.055], [4.143, 4.912, 8.225], [4.866, 5.522, 5.717]], "O": [[9.21, 1.106, 3.475], [7.05, 7.643, 6.652], [4.538, 0.155, 9.474], [5.023, 8.903, 5.654], [10.566, 11.072, 10.708], [4.395, 8.797, 2.993], [4.601, 1.012, 5.726], [3.26, 6.776, 4.626], [7.276, 7.948, 2.544], [10.981, 3.008, 3.621], [6.492, 0.558, 7.623], [4.992, 6.44, 1.429], [6.261, 2.958, 6.603], [10.704, 4.129, 6.073], [8.794, 1.223, 0.844], [6.217, 3.23, 9.268], [5.439, 8.91, 0.437], [3.503, 3.676, 5.796], [8.231, 9.065, 0.368], [9.037, 5.944, 6.877], [2.877, 8.617, 9.641], [8.578, 3.479, 7.766], [8.643, 3.45, 4.714], [1.749, 4.083, 9.959], [0.052, 5.025, 0.978], [10.669, 4.774, 8.647], [2.208, 2.81, 1.035], [1.35, 4.88, 4.584], [1.223, 6.827, 2.84], [7.123, 1.036, 5.128], [8.063, 7.107, 9.126], [6.675, 5.266, 7.64], [6.764, 11.013, 1.858], [1.868, 4.859, 7.495], [10.093, 1.38, 6.06], [0.302, 8.943, 9.784], [5.868, 5.363, 3.726], [4.648, 7.047, 7.63], [9.961, 5.49, 3.676], [9.261, 9.785, 2.622], [7.015, 10.895, 10.041], [10.833, 2.589, 10.826], [3.257, 1.946, 3.465], [1.577, 2.047, 5.953], [1.273, 9.741, 1.03], [0.638, 10.707, 6.579], [5.78, 9.323, 8.267], [5.021, 3.653, 1.855], [0.027, 1.094, 1.724], [9.806, 7.359, 1.679], [1.902, 11.129, 10.039], [3.239, 4.97, 2.796], [3.039, 10.306, 7.432], [0.518, 0.502, 4.158], [2.261, 9.318, 5.035], [1.172, 6.558, 9.42], [1.338, 8.311, 7.405]], "Si": [[10.122, 4.122, 4.48], [1.877, 9.63, 6.572], [2.222, 5.93, 3.755], [4.942, 5.195, 2.447], [0.773, 10.204, 10.781], [9.731, 4.545, 7.347], [6.933, 3.673, 7.945], [10.314, 1.269, 0.323], [1.086, 5.035, 8.863], [6.042, 1.368, 6.313], [10.806, 1.465, 3.213], [1.477, 8.08, 9.01], [7.72, 6.558, 7.683], [5.942, 10.842, 8.84], [0.401, 0.881, 5.78], [8.654, 8.484, 1.82], [5.514, 8.233, 7.037]]}}, "run_times": ["melt and quench on the learned potential PET-MAD-S 1.6 (with VASP's single points, to correct its pressure), 6 runs (98 to 102 atoms): 5,783 to 8,657 s each on 4 vCPUs (AMD EPYC).", "r²SCAN+rVV10 relaxation in VASP, 6 runs (98 to 102 atoms): 360 to 1,226 s each on 16 vCPUs (AMD EPYC, Intel Xeon).", "r²SCAN response to a field in VASP, 4 runs (98 to 102 atoms): 1,156 to 1,472 s each on 16 vCPUs (AMD EPYC).", "r²SCAN+rVV10 force constants in VASP, 4 runs (98 to 102 atoms): 811 to 1,302 s each on 16 vCPUs (AMD EPYC).", "r²SCAN+rVV10 elastic constants in VASP, 6 runs (98 to 102 atoms): 1,488 to 2,613 s each on 16 vCPUs (AMD EPYC, Intel Xeon).", "HSE06 levels in VASP, 4 runs (98 to 102 atoms): 139 to 195 s each on 16 vCPUs (AMD EPYC, Intel Xeon).", "r²SCAN optical spectrum in VASP, 4 runs (98 to 102 atoms): 552 to 976 s each on 16 vCPUs (AMD EPYC, Intel Xeon)."]}